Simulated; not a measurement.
{"formula": "NiAl2O4", "space_group": "Imma", "property": "electric field gradients and quadrupole couplings", "method": {"name": "r²SCAN+U (U = 2.4 eV on Ni)", "program": "our DFT code", "known_error": "In our tests on 74 crystals, none a known magnet or with a U, 83 quadrupole couplings lay typically 10% from the measured ones, but small ones can be far off, and in four salts with nearly degenerate d orbitals Fe's Mössbauer splittings were mostly 1.6 to 3 times too large."}, "notes": ["The gradients are for atoms at rest. Vzz is the tensor's principal value of largest size. A coupling is the size of eQVzz/h, for the isotope's tabulated quadrupole moment Q (Stone, IAEA, INDC(NDS)-0833, 2021). A site's number counts its element's sites in the structure's order.", "The gradient at Ni is less sure than the known error says. In our repeats of gradients over 0.3 × 10²¹ V/m² that passed our other checks, our DFT code's and VASP's sizes differed by over a quarter at 17 of 48 sites of Ni and 12 of 44 of Ir, against 4% of all others.", "The gradients are those of the magnetic state, whose order, uneven filling of the orbitals or slight distortion can give a site a gradient or an asymmetry that the structure's symmetry forbids. Where it makes a site's atoms differ, the largest is given. An NQR line leaves out the hyperfine field of that order, which would split it.", "The remaining notes are on the crystal's structure and ground state.", "In our tests on oxides of divalent Mn or Ni, the gap in r²SCAN with a U was mostly too narrow, by up to 1.8 eV.", "r²SCAN+U can choose the wrong magnetic order, or give one to a crystal that really has none."], "caution": "The crystal's structure or ground state is in some doubt; see the notes after the results.", "structure": {"cell": {"a": 5.627, "b": 5.735, "c": 8.066}, "sites": [["Ni", "4c", 0.25, 0.25, 0.25], ["Al", "4a", 0, 0, 0], ["Al", "4e", 0, 0.25, 0.6328], ["O", "8h", 0, 0.0029, 0.7662], ["O", "8i", 0.2347, 0.25, 0.9961]], "relaxed_in": "r²SCAN+U (U = 2.4 eV on Ni)", "starting_structure": "a calculated one from the Alexandria database"}, "values": {"sites": {"Ni": {"Vzz_1e21_V_per_m2": 1.94, "asymmetry": 0.08, "isotope": "61Ni", "quadrupole_coupling_size_MHz": 7.59, "highest_NQR_line_MHz": 3.8}, "Al1": {"Vzz_1e21_V_per_m2": -1.57, "asymmetry": 0.05, "Vzz_axis": "at 14° to its shortest bond (to O)", "isotope": "27Al", "quadrupole_coupling_size_MHz": 5.57, "highest_NQR_line_MHz": 1.67}, "Al2": {"Vzz_1e21_V_per_m2": 0.41, "asymmetry": 0.51, "Vzz_axis": "along a", "isotope": "27Al", "quadrupole_coupling_size_MHz": 1.47, "highest_NQR_line_MHz": 0.421}, "O1": {"Vzz_1e21_V_per_m2": 3.83, "asymmetry": 0.31, "isotope": "17O", "quadrupole_coupling_size_MHz": 2.37, "highest_NQR_line_MHz": 0.698}, "O2": {"Vzz_1e21_V_per_m2": 3.76, "asymmetry": 0.54, "isotope": "17O", "quadrupole_coupling_size_MHz": 2.33, "highest_NQR_line_MHz": 0.664}}}, "ground_state": {"method": "r²SCAN+U", "program": "our DFT code", "energy_above_hull_meV_per_atom": 20, "magnetic_order": "antiferromagnetic"}, "notes_on_the_results": {"notes": ["By Löwdin's projections, Al1's p orbital along the axis of Vzz holds 0.44 electrons, and the two across it 0.43 each on average; Al2's p orbital along the axis of Vzz holds 0.40 electrons, and the two across it 0.39 each on average. These counts move charge from anions to cations, so they compare only between sites with like neighbours, and to about 0.03 electron. In our tests an imbalance of under 0.2 electron followed the gradient poorly.", "The remaining notes are on the crystal's structure and ground state.", "The crystal lies 20 meV per atom above another structure of this formula, one from OQMD in space group P4_122."]}, "run_times": {"this_property": ["Our DFT code, r²SCAN+U single point with electric field gradients (28 atoms, 150 k-points, spin-polarised): 31 s on 16 vCPUs (AMD EPYC).", "Our DFT code, r²SCAN+U single point (28 atoms, 150 k-points, spin-polarised): 34 s on 16 vCPUs (AMD EPYC).", "Together these used 17 vCPU-minutes."]}}